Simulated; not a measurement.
{"material": "amorphous SiO₂/largely crystalline HfO₂ with an oxide layer of 75% P and 25% La", "family": "dipole layers between amorphous silica and largely crystalline hafnia", "design": {"dopant": "La", "codopant": "P", "share": 75}, "added_cations_1e14_per_cm2": {"La": 1.81, "P": 5.44}, "method": "Learned potentials made this structure. NEP89 quenched the two films, and PET-MAD relaxed them, and then, with every mass set to 25 u, melted the middle of the stack at 5000 K, held it at 3200 K for 4.5 ps, cooled it to 1400 K in 9 ps and then to 100 K, and relaxed it. r²SCAN at 500 eV (PAW, Γ point, dipole correction) then relaxed it for up to 12 steps, towards 0.12 eV/Å. Atoms tagged 0 stayed where the potentials put them, and those tagged 2 moved as one body. The undoped stacks' and crystalline oxides' values were calculated beforehand in the DFT code, with the same PAW files. A threshold shift is the vacuum step of a blank, which is the same stack with a layer of HfO₂, less this stack's. In trials with P alone, no chain of bonds joined the silica to the hafnia in 3 of 16 cells. The shift of such a cell is that of two separate faces with the oxide between them, and not of a bonded gate stack.", "check_against_measurements": "This method missed its check: for six elements, differences between mean shifts were 0.32 V off, where 0.25 was allowed and predicting no change gives 0.44. That supports a large change's direction, and not its size. The other quantities are unchecked. No measured shift was compared for P.", "limits": "There is no silicon channel, gate metal or fixed charge, and the layer was put at the interface by hand. The potentials have no explicit long-range electrostatics. PET-MAD's energies favour large dipoles more than r²SCAN's do, so it probably exaggerates differences between layers. The slab's free faces can set its gap. The melt's height is fixed by an assumed volume for each oxide, which the added thickness mostly repeats.", "note": "This is one small glass. Its step scatters from glass to glass by 0.6 to 1.2 V, depending on the layer, so only the mean of many is a prediction. A state's shares are as the DFT code divides it among the atoms, and another division would give other shares.", "zero_of_the_shifts": "The blank only adds HfO₂ to HfO₂, which should shift nothing, yet its vacuum step lies 0.26 ± 0.05 V from that of the stack with no layer, for an unknown cause. So the zero of these shifts is unsure by about that much, and those from the blank were mostly more negative than the measured ones.", "threshold_shift_of_all_cells_V": {"mean": -0.51, "standard_error": 0.103, "cells": 127, "mean_from_the_stack_with_no_layer": -0.246}, "r2SCAN": {"vacuum_step_hafnia_less_silica_eV": -1.282, "slab_gap_eV": 3.83, "highest_filled_state_shares": {"O": 0.94, "Si": 0.05, "Hf": 0.0, "P": 0.0, "La": 0.01}, "lowest_empty_state_shares": {"O": 0.42, "Si": 0.0, "Hf": 0.58, "P": 0.0, "La": 0.0}, "threshold_shift_V": -0.543, "largest_force_left_eV_per_angstrom": 0.059, "dopants": {"La": {"effective_coordination_number": 6.77, "oxygen_bond_angstrom": 2.507, "share_of_its_oxygens_on_Si": 0.42, "share_of_its_oxygens_on_Hf": 0.33}, "P": {"effective_coordination_number": 3.89, "oxygen_bond_angstrom": 1.537, "share_of_its_oxygens_on_Si": 0.18, "share_of_its_oxygens_on_Hf": 0.55}}, "Si_O_Si_bridges": 44, "oxygens_on_one_Si": 8, "O_O_bonds": 0}, "structure_from_the_learned_potentials": {"cell_angstrom": [10.5, 10.5, 30.0], "elements": "O Si O O O O O O Si Si O O O Si O O O Si O O Si O O O Si Si O Si Si Si Si O O O O O O Si Si O Si O Si O O O O O Si Si O O O Si O O O Si O O Si O Si O O Si Si O O O O O Hf O O O Hf O O O O O O O O O Hf O Hf O O O O O O O Hf O O O O O Hf O Hf O O O Hf O Hf Hf Hf O O O Hf O Hf Hf O O O Hf Hf O Hf O Hf O O Hf O O O Hf O Hf Hf Hf O Hf O O O P O La O O P O O P O P O O O La O O P P O O O O O O", "tags": "11000011000111110101000110110001100010001001010111000100100101010110100021211122221122221212212211122111121222221212111121122122212211111212211111111111111111111111111111", "positions_angstrom": [[9.308, 2.793, 12.607], [0.745, 1.166, 9.274], [7.84, 9.416, 5.661], [8.157, 5.403, 7.45], [1.144, 0.239, 5.907], [3.814, 4.537, 5.648], [7.322, 9.012, 10.034], [6.56, 0.948, 9.784], [5.002, 1.686, 6.183], [2.759, 5.348, 6.611], [5.724, 2.92, 5.437], [0.846, 4.975, 14.604], [4.808, 9.512, 10.252], [4.453, 9.461, 11.83], [7.377, 4.532, 11.378], [8.112, 6.961, 11.254], [7.448, 3.324, 8.958], [8.692, 5.48, 11.206], [1.737, 1.59, 8.03], [3.334, 0.078, 12.187], [8.158, 5.497, 5.822], [0.932, 2.723, 5.709], [3.029, 6.828, 6.029], [9.33, 5.039, 9.784], [8.423, 8.519, 11.076], [9.995, 9.21, 8.713], [9.827, 8.674, 10.242], [0.207, 2.498, 11.947], [6.322, 9.556, 6.227], [4.019, 7.942, 6.645], [8.679, 4.283, 8.5], [5.291, 5.711, 10.023], [3.66, 8.012, 12.196], [1.177, 5.092, 6.509], [6.14, 9.698, 7.845], [0.122, 8.522, 5.664], [0.884, 1.105, 12.558], [4.744, 5.787, 8.507], [5.435, 4.437, 5.892], [9.903, 0.354, 8.762], [5.693, 4.499, 11.075], [5.652, 0.36, 5.566], [0.051, 3.935, 6.287], [5.238, 4.405, 12.57], [9.838, 3.474, 7.682], [5.279, 3.172, 10.185], [8.956, 8.503, 7.7], [1.581, 0.115, 10.231], [1.76, 10.476, 11.824], [6.16, 2.356, 9.103], [4.578, 7.365, 8.081], [5.369, 8.294, 5.813], [9.338, 4.465, 5.333], [7.154, 9.934, 13.499], [8.583, 6.984, 5.422], [2.973, 9.179, 6.554], [0.286, 2.339, 10.3], [1.333, 9.26, 6.511], [5.412, 1.902, 7.728], [1.25, 3.76, 12.279], [9.041, 8.372, 6.079], [5.73, 9.632, 12.757], [1.845, 1.586, 6.41], [8.315, 9.273, 12.496], [5.596, 4.886, 7.454], [0.766, 5.133, 12.946], [6.171, 9.919, 9.438], [3.397, 1.702, 6.0], [2.145, 9.595, 16.631], [3.217, 5.222, 8.193], [0.969, 8.95, 8.068], [6.674, 5.241, 5.193], [6.498, 7.73, 24.381], [2.796, 3.536, 14.904], [10.454, 5.991, 24.754], [1.602, 2.324, 20.876], [2.973, 7.762, 16.536], [8.786, 4.868, 17.814], [2.396, 9.488, 24.801], [5.201, 9.479, 24.75], [2.715, 4.232, 22.977], [10.495, 4.243, 22.791], [6.554, 0.847, 16.56], [9.505, 9.724, 21.083], [2.397, 5.982, 24.795], [7.971, 0.733, 22.99], [6.497, 0.73, 24.377], [7.643, 9.484, 24.807], [6.257, 2.531, 17.515], [0.002, 0.734, 22.794], [4.73, 8.278, 16.138], [10.447, 2.495, 24.745], [2.72, 0.732, 22.986], [3.722, 5.809, 21.129], [5.252, 7.724, 22.792], [7.973, 7.737, 22.996], [3.027, 7.738, 20.412], [7.206, 9.355, 15.003], [0.693, 1.109, 16.203], [5.244, 4.229, 22.784], [2.391, 2.486, 24.796], [6.5, 4.467, 16.922], [5.02, 0.569, 20.312], [1.422, 9.029, 20.513], [1.374, 2.745, 18.748], [0.003, 7.748, 22.801], [5.256, 2.402, 19.21], [7.967, 4.238, 22.984], [3.835, 5.981, 23.268], [7.638, 2.484, 24.796], [9.085, 5.987, 23.28], [1.247, 4.236, 24.374], [8.549, 4.252, 19.873], [5.25, 0.726, 22.789], [3.141, 7.547, 18.509], [5.2, 5.975, 24.746], [6.104, 9.413, 16.951], [4.16, 2.338, 21.289], [1.598, 4.534, 21.018], [10.188, 7.724, 20.664], [5.196, 2.482, 24.743], [0.098, 1.104, 19.299], [7.927, 2.474, 18.776], [1.253, 7.737, 24.384], [1.248, 0.736, 24.379], [2.836, 4.012, 19.484], [3.836, 9.483, 23.273], [7.643, 5.98, 24.805], [9.08, 2.488, 23.271], [9.131, 6.012, 21.062], [10.453, 9.495, 24.765], [3.831, 2.483, 23.266], [6.863, 0.249, 20.601], [0.179, 4.132, 19.638], [8.932, 2.553, 21.124], [8.517, 0.928, 19.896], [1.222, 3.784, 16.869], [6.493, 4.231, 24.372], [0.906, 0.433, 20.975], [9.089, 9.487, 23.285], [2.721, 7.735, 22.989], [4.814, 4.025, 20.49], [1.316, 6.508, 20.673], [6.631, 4.628, 20.131], [9.678, 7.928, 18.76], [8.89, 8.699, 17.693], [7.495, 8.05, 17.544], [7.191, 3.355, 13.623], [8.252, 5.202, 15.229], [8.508, 10.158, 18.181], [8.017, 4.497, 16.53], [5.136, 10.088, 18.552], [7.555, 0.99, 13.684], [3.909, 2.485, 15.398], [2.489, 1.192, 17.952], [2.043, 0.598, 16.613], [3.115, 1.098, 15.506], [1.739, 6.424, 12.521], [8.196, 2.937, 16.168], [8.888, 0.647, 15.703], [5.0, 2.35, 14.42], [2.622, 5.74, 16.177], [1.851, 4.527, 15.72], [2.3, 7.818, 12.942], [9.788, 5.494, 12.417], [1.355, 8.932, 12.367], [2.398, 7.901, 14.424], [9.671, 8.897, 16.427], [4.292, 2.906, 16.789], [3.903, 9.482, 21.095]]}, "structure_after_r2SCAN": {"cell_angstrom": [10.5, 10.5, 30.0], "elements": "O Si O O O O O O Si Si O O O Si O O O Si O O Si O O O Si Si O Si Si Si Si O O O O O O Si Si O Si O Si O O O O O Si Si O O O Si O O O Si O O Si O Si O O Si Si O O O O O Hf O O O Hf O O O O O O O O O Hf O Hf O O O O O O O Hf O O O O O Hf O Hf O O O Hf O Hf Hf Hf O O O Hf O Hf Hf O O O Hf Hf O Hf O Hf O O Hf O O O Hf O Hf Hf Hf O Hf O O O P O La O O P O O P O P O O O La O O P P O O O O O O", "tags": "11000011000111110101000110110001100010001001010111000100100101010110100021211122221122221212212211122111121222221212111121122122212211111212211111111111111111111111111111", "positions_angstrom": [[9.3, 2.793, 12.525], [0.746, 1.16, 9.254], [7.84, 9.416, 5.661], [8.157, 5.403, 7.45], [1.144, 0.239, 5.907], [3.814, 4.537, 5.648], [7.358, 9.05, 9.989], [6.549, 0.964, 9.794], [5.002, 1.686, 6.183], [2.759, 5.348, 6.611], [5.724, 2.92, 5.437], [0.896, 4.931, 14.439], [4.805, 9.503, 10.196], [4.448, 9.429, 11.767], [7.335, 4.514, 11.35], [8.037, 6.93, 11.15], [7.448, 3.324, 8.958], [8.647, 5.461, 11.182], [1.737, 1.59, 8.03], [3.355, 0.061, 12.154], [8.158, 5.497, 5.822], [0.932, 2.723, 5.709], [3.029, 6.828, 6.029], [9.328, 5.018, 9.784], [8.435, 8.467, 11.001], [9.995, 9.21, 8.713], [9.855, 8.615, 10.214], [0.2, 2.508, 11.87], [6.322, 9.556, 6.227], [4.019, 7.942, 6.645], [8.679, 4.283, 8.5], [5.277, 5.725, 10.022], [3.628, 7.991, 12.088], [1.177, 5.092, 6.509], [6.14, 9.698, 7.845], [0.122, 8.522, 5.664], [0.908, 1.137, 12.516], [4.744, 5.787, 8.507], [5.435, 4.437, 5.892], [9.903, 0.354, 8.762], [5.652, 4.506, 11.062], [5.652, 0.36, 5.566], [0.051, 3.935, 6.287], [5.189, 4.406, 12.551], [9.838, 3.474, 7.682], [5.251, 3.184, 10.16], [8.956, 8.503, 7.7], [1.602, 0.125, 10.2], [1.78, 10.496, 11.79], [6.153, 2.366, 9.1], [4.578, 7.365, 8.081], [5.369, 8.294, 5.813], [9.338, 4.465, 5.333], [7.187, 9.839, 13.377], [8.583, 6.984, 5.422], [2.973, 9.179, 6.554], [0.256, 2.334, 10.24], [1.333, 9.26, 6.511], [5.412, 1.902, 7.728], [1.227, 3.786, 12.116], [9.041, 8.372, 6.079], [5.752, 9.539, 12.665], [1.845, 1.586, 6.41], [8.374, 9.209, 12.419], [5.596, 4.886, 7.454], [0.742, 5.141, 12.807], [6.179, 9.935, 9.426], [3.397, 1.702, 6.0], [2.134, 9.358, 16.498], [3.217, 5.222, 8.193], [0.969, 8.95, 8.068], [6.674, 5.241, 5.193], [6.462, 7.384, 24.039], [2.705, 3.258, 14.657], [10.418, 5.646, 24.413], [1.542, 1.97, 20.528], [3.059, 7.534, 16.29], [8.728, 4.678, 17.593], [2.36, 9.142, 24.46], [5.165, 9.133, 24.409], [2.678, 3.886, 22.636], [10.459, 3.897, 22.449], [6.55, 0.653, 16.347], [9.458, 9.378, 20.746], [2.36, 5.636, 24.454], [7.934, 0.387, 22.648], [6.46, 0.385, 24.036], [7.606, 9.138, 24.466], [6.267, 2.342, 17.251], [-0.035, 0.389, 22.452], [4.784, 8.089, 15.846], [10.41, 2.149, 24.403], [2.684, 0.387, 22.645], [3.705, 5.474, 20.798], [5.215, 7.379, 22.451], [7.937, 7.392, 22.655], [3.005, 7.388, 20.126], [7.282, 9.2, 14.843], [0.825, 1.056, 16.43], [5.208, 3.883, 22.443], [2.354, 2.141, 24.455], [6.486, 4.269, 16.557], [4.95, 0.239, 19.965], [1.395, 8.675, 20.196], [1.271, 2.388, 18.359], [-0.033, 7.403, 22.46], [5.256, 2.068, 18.892], [7.931, 3.893, 22.643], [3.798, 5.636, 22.926], [7.601, 2.138, 24.454], [9.049, 5.642, 22.939], [1.21, 3.89, 24.033], [8.508, 3.945, 19.589], [5.214, 0.38, 22.448], [3.18, 7.234, 18.235], [5.163, 5.629, 24.405], [6.195, 9.157, 16.707], [4.1, 2.005, 20.945], [1.542, 4.16, 20.662], [10.176, 7.388, 20.321], [5.159, 2.137, 24.402], [0.026, 0.73, 18.986], [7.97, 2.153, 18.437], [1.216, 7.392, 24.043], [1.211, 0.39, 24.037], [2.78, 3.659, 19.151], [3.8, 9.137, 22.931], [7.606, 5.634, 24.464], [9.044, 2.142, 22.929], [9.096, 5.679, 20.723], [10.416, 9.15, 24.424], [3.795, 2.137, 22.925], [6.797, -0.061, 20.268], [0.122, 3.756, 19.3], [8.865, 2.215, 20.809], [8.465, 0.596, 19.603], [1.23, 3.71, 16.647], [6.456, 3.886, 24.031], [0.886, 0.084, 20.641], [9.053, 9.142, 22.943], [2.685, 7.389, 22.648], [4.748, 3.689, 20.144], [1.284, 6.148, 20.326], [6.569, 4.281, 19.719], [9.712, 7.644, 18.408], [8.905, 8.377, 17.333], [7.564, 7.658, 17.138], [7.136, 3.247, 13.516], [8.301, 5.082, 15.003], [8.371, 9.803, 17.84], [8.023, 4.344, 16.272], [5.121, 9.708, 18.26], [7.585, 0.887, 13.591], [3.863, 2.247, 15.138], [2.712, 0.867, 17.938], [2.175, 0.35, 16.596], [3.098, 0.843, 15.374], [1.678, 6.435, 12.316], [8.249, 2.793, 15.892], [8.941, 0.5, 15.576], [4.893, 2.064, 14.104], [2.834, 5.503, 15.87], [1.915, 4.372, 15.488], [2.256, 7.791, 12.804], [9.742, 5.518, 12.379], [1.34, 8.957, 12.305], [2.341, 7.785, 14.287], [9.739, 8.711, 16.129], [4.298, 2.725, 16.49], [3.856, 9.152, 20.777]]}, "run_times": ["melt and quench of 2 cells with the learned potential PET-MAD, 64 runs (170 atoms): 2,454 to 5,757 s each on 4 vCPUs (AMD EPYC, Intel Xeon).", "r²SCAN relaxation, 128 runs (170 atoms): 108 to 1,222 s each on 16 vCPUs (AMD EPYC, Intel Xeon).", "HSE06 single point, 4 runs (170 atoms): 408 to 921 s each on 16 vCPUs (AMD EPYC, Intel Xeon)."]}